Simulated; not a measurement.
{"formula": "Rb2KAlF6", "space_group": "Fm-3m", "property": "relaxed structure and formation energy", "method": {"name": "r²SCAN", "program": "dft", "known_error": "On oxides and halides in our tests, it missed measured formation enthalpies by 0.07 eV per atom and volumes by 1% on average. Its competing phases and elements may have used any of our builds. Put on one zero, their energies agreed within 0.13 meV per atom in nine of ten, but about one magnetic run in fifty ended in another state."}, "notes": ["A learned potential took the relaxation's first steps, and DFT finished it. No distortion of lower symmetry was looked for, except any that an order of spins or orbitals brings, so the crystal may be unstable against one.", "The hull is built from a list of measured and predicted phases of these elements, in the same method. Most of those were relaxed by a learned potential and then loosely by DFT, which in a few left the potential's cell as it was.", "The formation energy is relative to bcc Rb, bcc K, fcc Al and F₂ molecules.", "Our list of phases has no other structure of this formula, so none was compared.", "The relaxed crystal is itself among the listed phases, one from the Materials Project.", "The gap of a halide in r²SCAN is typically 25 to 35% too narrow, by our tests."], "structure": {"cell": {"a": 8.654}, "sites": [["Rb", "8c", 0.25, 0.25, 0.25], ["K", "4a", 0, 0, 0], ["Al", "4b", 0.5, 0.5, 0.5], ["F", "24e", 0.2902, 0, 0]], "relaxed_in": "r²SCAN", "before_relaxation": {"source": "a calculated one from the Materials Project", "space_group": "Fm-3m", "cell": {"a": 8.832}, "sites": [["Rb", "8c", 0.25, 0.25, 0.25], ["K", "4a", 0, 0, 0], ["Al", "4b", 0.5, 0.5, 0.5], ["F", "24e", 0.2913, 0, 0]]}}, "values": {"formation_energy_eV_per_atom": -3.445, "energy_above_hull_meV_per_atom": 0, "cohesive_energy_eV_per_atom": 4.57, "band_gap_eV": 7.62, "gap_is_direct": true, "least_direct_gap_eV": 7.62, "density_g_per_cm3": 3.6, "volume_Å3_per_atom": 16.21, "magnetic_order": "none", "dimensions_of_bonding": 3, "is_polar": false, "nearest_neighbours_Å": {"Al–F": 1.82, "K–F": 2.51, "Rb–F": 3.08}, "neighbours": {"Rb": "12 F at 3.08 Å [distorted RbF₁₂ cuboctahedron]", "K": "6 F at 2.51 Å [KF₆ octahedron]", "Al": "6 F at 1.82 Å [AlF₆ octahedron]", "F": "1 Al at 1.82 Å, 1 K at 2.51 Å and 4 Rb at 3.08 Å"}, "shortest_distances_of_other_pairs_Å": {"Rb–K": 3.75, "Rb–Al": 3.75}, "lowest_mixture_of_other_formulas": [{"formula": "Rb3AlF6", "space_group": "I4/m", "share_of_atoms": 0.667, "formation_energy_eV_per_atom": -3.421, "structure_is_from": "OQMD"}, {"formula": "K3AlF6", "space_group": "I4/m", "share_of_atoms": 0.333, "formation_energy_eV_per_atom": -3.439, "structure_is_from": "the Materials Project"}], "energy_above_that_mixture_meV_per_atom": -19}, "measured": ["Measured: density 3.554 g/cm³ (elpasolite, single crystal, 293 K, X-ray density, single-crystal X-ray diffraction)."], "notes_on_the_results": {"notes": ["No moments survive from a start with parallel spins.", "The band gap is direct, at Γ."]}, "run_times": {"relaxation_and_ground_state": ["The learned potential PET-MAD, first guess at the structure, which DFT may not use (10 atoms): 14 s on 4 vCPUs (AMD EPYC).", "r²SCAN single point, 2 runs (10 atoms): 3 s (6×6×6 k-mesh) and 8 s (4×4×4 k-mesh, spin-polarised) on 4 vCPUs (AMD EPYC).", "r²SCAN relaxation (10 atoms, 4×4×4 k-mesh, 3 steps): 3 s on 4 vCPUs (AMD EPYC).", "r²SCAN single point with band energies, 2 runs (10 atoms, 4×4×4 k-mesh): 7 s (bands at 2 k-points) and 12 s (bands at 32 k-points) on 4 vCPUs (Intel Xeon).", "Together these used 3.1 vCPU-minutes."]}}